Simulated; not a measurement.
{"formula": "Cu2Zn", "space_group": "Cmmm", "property": "plasma frequency and Fermi velocity", "method": {"name": "r²SCAN", "program": "The DFT code and BoltzTraP2 26.3.1", "known_error": "In our tests on 28 metals, its plasma frequencies missed the measured ones by 13% in the median and were mostly too high, most of all in the magnets Fe and FeSn, at 1.7 and 2.6 times the measured."}, "notes": ["BoltzTraP2 interpolated the bands from 8683 irreducible k-points. The sums over the Fermi surface are at 300 K, without spin–orbit coupling. The plasma frequency is Drude's, unscreened. All electrons are taken to have one mean free path λ, which isn't calculated. Correlations that make electrons heavier are left out."], "caution": "The crystal's structure or ground state is in some doubt; see the notes after the results.", "structure": {"cell": {"a": 3.649, "b": 11.031, "c": 3.606}, "sites": [["Cu", "2a", 0, 0, 0], ["Cu", "2c", 0.5, 0, 0.5], ["Cu", "4i", 0, 0.3351, 0], ["Zn", "4j", 0, 0.1637, 0.5]], "relaxed_in": "r²SCAN", "starting_structure": "a calculated one from the Alexandria database"}, "values": {"plasma_frequency_eV": 8.88, "rms_fermi_velocity_1e5_m_per_s": 11.8, "resistivity_times_mean_free_path_1e-16_ohm_m2": 7.54, "lowest_plasma_frequency_eV": 8.41, "highest_plasma_frequency_eV": 9.22, "resistivity_times_mean_free_path_along_best_axis_1e-16_ohm_m2": 6.95, "resistivity_times_mean_free_path_along_worst_axis_1e-16_ohm_m2": 8.27}, "ground_state": {"method": "r²SCAN", "program": "dft", "energy_above_hull_meV_per_atom": 4, "magnetic_order": "none"}, "notes_on_the_results": {"notes": ["The plasma frequency is 9.22 eV along a, 8.99 along c and 8.41 along b, with a root mean square of 8.88. On their own k-mesh, these sums have 0.26 states per eV and atom at the Fermi level.", "The resistivity times λ is 6.95 × 10⁻¹⁶ Ω m² along a, 7.51 along c and 8.27 along b, with a harmonic mean of 7.54.", "The remaining notes are on the crystal's structure and ground state.", "Learned potentials relaxed some other structures of this formula and put them higher, and DFT didn't calculate them, so one may still be lower."]}, "run_times": {"this_property": ["r²SCAN single point with band energies, 5 runs (6 atoms, 648 k-points): from 14 s (bands at 170 k-points) to 30 s (bands at 320 k-points) on 4 vCPUs (AMD EPYC), summing to 1.8 min.", "r²SCAN single point with band energies, 11 runs (6 atoms, 648 k-points): from 9 s (bands at 469 k-points) to 21 s (bands at 1,447 k-points) on 16 vCPUs, summing to 2.4 min.", "BoltzTraP2, band interpolation and Boltzmann transport, 3 runs (6 atoms, 4 bands): from 10 s (469 irreducible k-points) to 11 s (1,156 irreducible k-points) on 4 vCPUs (AMD EPYC), summing to 32 s.", "BoltzTraP2, band interpolation and Boltzmann transport, 2 runs (6 atoms, 4 bands): 34 s (3,254 irreducible k-points) and 4.5 min (8,683 irreducible k-points) on 32 vCPUs (AMD EPYC).", "Together these used 3.5 vCPU-hours."]}}